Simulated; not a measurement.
{"formula": "SrTiO3", "space_group": "P2_1/m", "property": "large polarons", "method": {"name": "r²SCAN, by Fröhlich's model and Feynman's solution of it, from the band masses, the Born charges and the vibrations at Γ", "program": "our DFT code", "known_error": "In our tests on six simple semiconductors and halides, the electrons' coupling lay within 20% of the value that follows from measurements in five (listed by Devreese, arXiv:cond-mat/0004497) and was half of it in CuCl (whose measured phonon we took from memory), and holes, edges of d or f bands and compounds of Pb, Bi or Po weren't tested."}, "notes": ["Masses are in electron masses, at the polar phonons' energy from each band edge, and α is the Fröhlich coupling. The model leaves out short-range forces, which can trap a carrier whatever its α.", "Here k is in the reciprocal vectors of the cell that is given.", "The remaining notes are on the crystal's structure and ground state.", "In a wide-gap oxide of Ti, V, Nb, Ta, Mo or W, the gap in r²SCAN is typically 0 to 15% below the measured edge of absorption, by our tests."], "caution": "Some of these results are doubtful; see the notes after them.", "values": {"electron_frohlich_coupling": 6.96, "electron_polaron_binding_meV": null, "electron_polaron_mass_m_e": null, "hole_frohlich_coupling": 4.95, "hole_polaron_binding_meV": 338, "hole_polaron_mass_m_e": null, "mean_longitudinal_polar_phonon_meV": 64}, "structure": {"cell": {"a": 5.807, "b": 3.863, "c": 7.85, "beta": 111.88}, "sites": [["Sr", "2e", 0.0531, 0.25, 0.3073], ["Ti", "2e", 0.4811, 0.25, 0.8385], ["O", "2e", 0.1928, 0.25, 0.6422], ["O", "2e", 0.5648, 0.25, 0.1097], ["O", "2e", 0.7456, 0.25, 0.7814]], "relaxed_in": "r²SCAN", "starting_structure": "a calculated one from the Open Quantum Materials Database"}, "ground_state": {"method": "r²SCAN", "program": "our DFT code", "energy_above_hull_meV_per_atom": 82, "magnetic_order": "none"}, "repeats": [{"of": "large polarons", "report": ["Where the record gives no value, any figure that this repeat has for it isn't a value either.", "Large polarons: repeated with the electronic permittivity and Born charges from finite fields in VASP with r²SCAN, and the bands from VASP, at its own edges.", "ε∞ is 3.35 and ε₀ is 9.85, and 1/ε∞ − 1/ε₀, as a mean over directions, is 0.196. The longitudinal polar modes that screen most lie between 27 and 108 meV. One mean stands for them only roughly.", "Electrons, at Γ: the conductivity mass is 4.9, and α uses ⟨√m⟩² = 5.3. With a mean phonon of 63 meV, α is 6.94 and the length √(ħ/2mω) is 3.4 Å. The polaron is bound by 502 meV, and its mass is 85. By direction and band, the masses run from about 3.5 to 13 or more, so one mass stands for them only roughly. The polaron's binding and mass count as no value, since so strongly coupled a carrier may well trap itself and hop, which a large polaron's model doesn't describe. Another valley at a point near k = (0.02, 0.41, 0.49), 0.10 eV further from the gap, is left out.", "Holes, at a point near k = (0.48, 0.34, 0.01): the conductivity mass is 2.4, and α uses ⟨√m⟩² = 2.8. With a mean phonon of 63 meV, α is 4.96 and the length √(ħ/2mω) is 4.6 Å. The polaron is bound by 338 meV, and its mass is 23. With the band's anisotropy, the coupling is taken to add to the mass as α = 6.50 would in a round band. By direction and band, the masses run from about 1.4 to 13 or more, so one mass stands for them only roughly. The polaron's mass counts as no value, since at so strong a coupling it rises steeply with any error in α, and the carrier may trap itself."]}], "notes_on_the_results": {"notes": ["ε∞ is 3.35 and ε₀ is 9.89, and 1/ε∞ − 1/ε₀, as a mean over directions, is 0.196. The longitudinal polar modes that screen most lie between 27 and 108 meV. One mean stands for them only roughly.", "Electrons, at Γ: the conductivity mass is 4.9, and α uses ⟨√m⟩² = 5.4. Summed over the polar modes, α is 6.96, and with a mean phonon of 63 meV the length √(ħ/2mω) is 3.4 Å. The polaron is bound by 504 meV, and its mass is 88. By direction and band, the masses run from about 3.5 to 13 or more, so one mass stands for them only roughly. The polaron's binding and mass count as no value, since so strongly coupled a carrier may well trap itself and hop, which a large polaron's model doesn't describe. Another valley at a point near k = (0.01, 0.42, −0.5), 0.10 eV further from the gap, is left out.", "Holes, at a point near k = (0.48, 0.34, 0.01): the conductivity mass is 2.4, and α uses ⟨√m⟩² = 2.8. Summed over the polar modes, α is 4.95, and with a mean phonon of 63 meV the length √(ħ/2mω) is 4.6 Å. The polaron is bound by 338 meV, and its mass is 23. With the band's anisotropy, the coupling is taken to add to the polaron's mass as α = 6.49 would in a round band. By direction and band, the masses run from about 1.4 to 13 or more, so one mass stands for them only roughly. The polaron's mass counts as no value, since at so strong a coupling it rises steeply with any error in α, and the carrier may trap itself.", "The remaining notes are on the crystal's structure and ground state.", "The crystal lies 82 meV per atom above another structure of this formula, one from the Materials Project in space group I4/mcm."]}, "run_times": {"this_property": ["Our DFT code, r²SCAN DFPT Γ-point phonons, permittivity and Born charges with their ground state (10 atoms, 60 k-points, further k-points of its own for the field's response): 18 s on 16 vCPUs (AMD EPYC).", "Our DFT code, r²SCAN single point with band energies, 6 runs (10 atoms, 60 k-points): from 5 s (bands at 8 k-points) to 10 s (bands at 105 k-points) on 4 vCPUs (AMD EPYC), summing to 43 s.", "Our DFT code, r²SCAN single point with band energies (10 atoms, 60 k-points, bands at 393 k-points): 9 s on 16 vCPUs (AMD EPYC).", "Together these used 10 vCPU-minutes."]}}